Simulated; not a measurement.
{"material": "amorphous Fe₅₉B₂₉Sc₁₂", "nominal_atomic_percent": {"B": 29.0, "Fe": 59.0, "Sc": 12.0}, "how_its_cells_were_made": "The learned potential PET-OMat-S 1.0 cooled 4 melts of about 100 atoms (starting temperature 2600 to 2900 K) at 71 to 79 K/ps, with its pressure corrected to DFT's, to 45% of their starting temperature, and then to 300 K in a few ps. VASP, in r²SCAN at one k-point, with collinear spin from a ferromagnetic start, then relaxed each glass's atoms and volume at 0 K. So fast a quench leaves more disorder than a real glass has, and the composition may really crystallise or unmix.", "cell": "Number 3 of 4. One cell's values scatter about the glass's.", "atoms_in_the_cell": {"B": 28, "Fe": 58, "Sc": 12}, "structure": {"method": "A learned potential's quench, relaxed in r²SCAN by VASP.", "cubic_cell_side_angstrom": 10.302, "positions_angstrom": {"B": [[4.81, 7.51, 4.79], [8.57, 0.21, 7.61], [4.74, 4.44, 6.71], [0.17, 7.34, 2.31], [1.83, 3.96, 6.69], [4.15, 9.25, 8.28], [2.38, 9.9, 2.95], [8.24, 5.34, 4.35], [5.72, 2.26, 2.64], [9.91, 4.7, 4.72], [8.12, 8.37, 4.69], [1.99, 7.04, 7.35], [3.26, 4.15, 7.65], [8.87, 6.8, 9.22], [6.76, 0.83, 0.25], [7.02, 2.2, 1.41], [2.93, 5.02, 2.95], [6.68, 7.08, 2.13], [4.76, 8.97, 9.93], [6.73, 5.02, 5.27], [5.08, 0.11, 0.53], [1.6, 2.3, 5.89], [8.92, 4.06, 3.41], [7.99, 0.51, 9.21], [7.04, 1.58, 5.23], [2.96, 2.33, 0.11], [1.31, 0.88, 2.37], [1.42, 0.66, 8.69]], "Fe": [[7.4, 2.48, 9.59], [7.29, 1.88, 7.32], [5.16, 1.07, 4.33], [6.26, 4.45, 10.05], [4.56, 6.74, 2.67], [9.76, 7.07, 4.4], [0.61, 0.68, 6.77], [2.41, 1.42, 4.14], [4.54, 5.19, 4.54], [8.15, 3.5, 5.36], [5.98, 8.74, 3.37], [1.18, 3.73, 10.21], [5.05, 2.28, 0.66], [5.76, 3.13, 5.37], [3.08, 5.7, 6.32], [4.6, 5.58, 8.48], [0.23, 7.35, 8.34], [1.35, 9.16, 1.3], [5.58, 6.39, 6.41], [10.1, 9.73, 8.99], [0.72, 5.08, 2.64], [1.18, 1.29, 0.33], [9.16, 9.08, 6.34], [0.94, 8.26, 6.08], [3.52, 3.06, 5.86], [5.33, 6.86, 0.37], [8.79, 6.02, 2.48], [5.59, 7.85, 8.41], [8.95, 1.21, 5.74], [7.72, 10.29, 4.06], [1.93, 2.99, 2.12], [6.72, 8.84, 0.65], [1.99, 9.15, 7.96], [5.93, 0.1, 8.82], [0.05, 2.5, 3.85], [4.03, 3.17, 3.35], [0.65, 5.74, 6.23], [7.76, 6.33, 0.51], [7.81, 2.2, 3.34], [7.02, 6.15, 8.68], [3.89, 8.9, 1.67], [8.0, 8.63, 8.69], [1.94, 2.58, 8.28], [6.2, 0.38, 2.18], [2.25, 6.74, 1.69], [0.24, 6.02, 0.32], [10.22, 3.33, 6.43], [3.72, 8.0, 6.61], [3.44, 0.98, 1.83], [8.35, 8.34, 2.59], [9.53, 8.12, 0.5], [3.29, 0.33, 9.65], [1.84, 4.14, 4.55], [1.75, 5.27, 8.47], [6.73, 4.26, 7.34], [9.77, 1.81, 8.84], [3.84, 9.38, 4.26], [6.78, 6.79, 4.24]], "Sc": [[9.26, 4.46, 8.58], [2.25, 7.21, 4.07], [0.14, 9.75, 3.97], [8.36, 6.57, 6.56], [9.17, 3.52, 1.11], [8.99, 0.47, 1.29], [3.36, 0.52, 6.56], [4.81, 2.57, 8.42], [6.32, 9.33, 6.21], [6.49, 4.55, 2.61], [2.81, 7.53, 9.65], [3.59, 4.65, 0.54]]}}, "density": {"method": "The volume that VASP's r²SCAN gave after the learned potential's quench.", "known_error": "Against 31 measured amorphous metals it was 3% high on average, and its root-mean-square error in a change was 9%.", "g_per_cm3": 6.2}}